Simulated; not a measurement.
{"formula": "In2S3", "space_group": "I4_1/amd", "property": "point defect", "of": {"defect": "F on S's site", "site": ["S", "16h", 0, 0.0118, 0.0778]}, "method": {"name": "DD-RSH-CAM supercell at one k-point, with the atoms held where r²SCAN left them after a search in PBEsol, and corrected for its size", "program": "VASP 6.6.1, with our DFT code for the band gap and the permittivities, and pydefect 0.10.1 for the correction", "known_error": "Seventeen donors' levels were 0.19 eV from measured ones on average, but the six deeper than 0.1 eV were 0.4 off and the worst 1.7."}, "notes": ["Only the nearest neighbours are listed, so longer bonds may be left out.", "A shallow level's depth isn't the hybrid's own, since the model takes its mass and permittivity from the study in r²SCAN.", "The remaining notes are on the crystal's structure and ground state.", "The gap in r²SCAN is typically 20 to 30% too narrow, by our tests."], "caution": "Some of these results are doubtful; see the notes after them.", "structure": {"origin_choice": 2, "cell": {"a": 7.678, "c": 32.653}, "sites": [["In", "8c", 0, 0, 0], ["In", "8e", 0, 0.25, 0.2045], ["In", "16h", 0, 0.018, 0.6679], ["S", "16h", 0, 0.0066, 0.7493], ["S", "16h", 0, 0.0118, 0.0778], ["S", "16h", 0, 0.0217, 0.4129]], "relaxed_in": "r²SCAN", "starting_structure": "a measured one from the Crystallography Open Database"}, "values": {"host_band_gap_eV": 2.25, "stable_charges": [1, 0], "further_charges_may_be_stable": true, "transition_levels": [{"charges": "+1/0", "above_valence_band_eV": 2.23, "below_conduction_band_eV": 0.02, "kind": "shallow donor"}]}, "ground_state": {"method": "r²SCAN", "program": "our DFT code", "energy_above_hull_meV_per_atom": 0, "magnetic_order": "none"}, "notes_on_the_results": {"notes": ["Charges from +1 to −1 were calculated, in a supercell of 80 atoms whose images lie 10.9 Å apart. There, at one mean-value k-point, away from Γ, VASP relaxed eleven defect structures with PBEsol, and then, with r²SCAN, the best at each charge that the defect held. A relaxation stops, often at its first step in the second functional, once it is predicted to gain under 4 meV more in the first or 8 meV in the second, and that gain is counted. One that runs out of steps may have up to 50 meV left. The size correction (after Kumagai and Oba) uses a static permittivity of 12.2 to 12.8 by axis. Of three sites it is on the one that is lowest at a charge of +1, by 0.55 and 0.63 eV in PBEsol. Its other charges were started only there, and on another site its levels may differ.", "VASP then ran DD-RSH-CAM on two of the defect's structures and on the perfect cell, with the atoms held. Those are the states that were stable in r²SCAN or might become so, and the hybrid hasn't tested any other charge. The valence-band top is the perfect cell's highest level, moved by r²SCAN's step from its k-point to the true top, and the gap of 2.3 eV is DD-RSH-CAM's by our DFT code. DD-RSH-CAM's share of exact exchange falls from 100% at short range to 16% at long range, which is the inverse of the crystal's electronic permittivity, and is half way between at 0.4 Å.", "As the Fermi level rises through the gap, the defect's charge goes from +1 to 0. (+1/0) is shallow: no deeper state of its electron was found, and a hydrogen-like model with a calculated band mass of 0.2 free-electron masses binds it by roughly 0.017 eV. No negative state was found to be stable in the gap.", "Counting from the valence-band top, the study from r²SCAN's energies, in HSE06's gap of 1.9 eV, has (+1/0) shallow, about 0.017 eV from the conduction-band bottom by a hydrogen-like model.", "At a charge of +1, it has 3 In at 2.32 to 2.38 Å, where S had 3 In at 2.55 Å, and lies 0.6 Å off the site.", "In DD-RSH-CAM some of the charge is in a band at a charge of 0, so that state is left out.", "At a charge of −1 the extra electrons spread widely from each of the search's usual starting structures that settled in PBEsol, whose conduction band lies too low. So three distorted starting structures were relaxed again at a k-point where that band lies 0.54 eV higher. None gave a settled structure with those electrons localised in the gap. A DX centre isn't ruled out.", "These further numbers aren't settled. A state at a charge of 0 isn't counted, since some of the charge is in a band. If it is counted, then by DD-RSH-CAM's own states, at +1 and 0, (+1/0) lies 0.33 eV inside the conduction band. The energy of so spread an electron depends on the cell. At its one k-point, the perfect crystal's lowest empty level lies 0.72 eV above the conduction-band bottom, and the electron gains up to 0.23 eV by exchange with itself."]}, "run_times": {"this_property": ["Our DFT code, r²SCAN DFPT permittivity and Born charges with their ground state (40 atoms, 25 k-points, further k-points of its own for the field's response): 1.7 min on 16 vCPUs (AMD EPYC).", "Our DFT code, RPA@r²SCAN dielectric matrix at one q-point with its ground state (40 atoms, 1 k-point, 4,015 empty bands, 100 eV screening cutoff): 2.7 min on 16 vCPUs (AMD EPYC).", "Our DFT code, DD-RSH-CAM single point (40 atoms, 9 k-points): 97 s on 32 vCPUs (Intel Xeon).", "Our DFT code, DD-RSH-CAM's screened stand-in single point with band energies (40 atoms, 9 k-points, bands at 1 k-point): 1.9 min on 32 vCPUs (AMD EPYC).", "Our DFT code, r²SCAN single point (40 atoms, 9 k-points): 25 s on 4 vCPUs (Intel Xeon Platinum 8259CL).", "Our DFT code, HSE06 single point with band energies (40 atoms, 9 k-points, bands at 1 k-point): 75 s on 32 vCPUs (AMD EPYC).", "Our DFT code, r²SCAN single point with band energies (40 atoms, 25 k-points, bands at 4 k-points): 55 s on 4 vCPUs (Intel Xeon Platinum 8259CL).", "Our DFT code, r²SCAN DFPT Γ-point phonons, permittivity and Born charges with their ground state (40 atoms, 25 k-points, further k-points of its own for the field's response): 10 s on one H100 GPU.", "pydefect, finite-size charge corrections, 13 runs: 3 s each on 4 vCPUs (AMD EPYC), summing to 39 s.", "Its runs, timed or not, include those on the perfect crystal, and the semilocal search for the defect's structures."]}}